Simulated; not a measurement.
{"formula": "La3Pd2In9", "space_group": "Immm", "property": "relaxed structure and formation energy", "method": {"name": "r²SCAN", "program": "dft", "known_error": "On alloys and other crystals with few anions or none in our tests, it missed measured formation enthalpies by 0.05 eV per atom and volumes by 1.5% on average. Its competing phases and elements may have used any of our builds. Put on one zero, their energies agreed within 0.13 meV per atom in nine of ten, but about one magnetic run in fifty ended in another state."}, "notes": ["A learned potential took the relaxation's first steps, and DFT finished it. No distortion of lower symmetry was looked for, except any that an order of spins or orbitals brings, so the crystal may be unstable against one.", "The hull is built from a list of measured and predicted phases of these elements, in the same method. Most of those were relaxed by a learned potential and then loosely by DFT, which in a few left the potential's cell as it was.", "In our tests the cohesive energies of 22 transition metals missed by 0.4 eV per atom on average, and a compound carries its elements' errors in proportion.", "The states at the Fermi level are averaged over about 0.1 eV.", "A label such as La1 counts that element's sites, in the structure's order.", "The formation energy is relative to double hcp La, fcc Pd (ferromagnetic in r²SCAN, unlike the real metal; the moments lower that metal by about 10 meV per Pd atom) and tetragonal In.", "Our list of phases has no other structure of this formula, so none was compared."], "structure": {"cell": {"a": 4.703, "b": 10.914, "c": 13.554}, "sites": [["La", "2a", 0, 0, 0], ["La", "4i", 0, 0, 0.3175], ["Pd", "4h", 0, 0.2077, 0.5], ["In", "2d", 0.5, 0, 0.5], ["In", "8l", 0, 0.2806, 0.128], ["In", "8l", 0, 0.3691, 0.3414]], "relaxed_in": "r²SCAN", "before_relaxation": {"source": "a calculated one from the Alexandria database", "space_group": "Immm", "cell": {"a": 4.728, "b": 11.013, "c": 13.556}, "sites": [["La", "2a", 0, 0, 0], ["La", "4i", 0, 0, 0.3185], ["Pd", "4h", 0, 0.2056, 0.5], ["In", "2d", 0.5, 0, 0.5], ["In", "8l", 0, 0.2801, 0.128], ["In", "8l", 0, 0.37, 0.3412]]}}, "values": {"formation_energy_eV_per_atom": -0.641, "energy_above_hull_meV_per_atom": 31, "cohesive_energy_eV_per_atom": 3.61, "band_gap_eV": 0.0, "states_at_fermi_level_per_eV_per_atom": 0.36, "unenhanced_sommerfeld_coefficient_mJ_per_K2_per_mol_of_atoms": 0.85, "density_g_per_cm3": 7.94, "volume_Å3_per_atom": 24.85, "magnetic_order": "none", "dimensions_of_bonding": 3, "is_polar": false, "nearest_neighbours_Å": {"Pd–In": 2.78, "In–In": 2.86, "La–Pd": 3.36, "La–In": 3.41}, "neighbours": {"La1": "12 In (8 at 3.49 and 4 at 3.52 Å)", "La2": "2 Pd at 3.36 Å and 14 In (10 at 3.41 to 3.49 and 4 at 4.00 to 4.04 Å)", "Pd": "8 In (2 at 2.78, 4 at 2.92 and 2 at 3.27 Å) and 2 La at 3.36 Å", "In1": "4 In at 2.96 Å, 4 Pd at 3.27 Å and 4 La at 3.41 Å [distorted cuboctahedron]", "In2": "5 In (4 at 2.89 to 3.05 and 1 at 3.47 Å), 2 Pd at 2.92 Å and 4 La (2 at 3.44, 1 at 3.52 and 1 at 4.00 Å)", "In3": "1 Pd at 2.78 Å, 4 In (1 at 2.86, 2 at 2.89 and 1 at 3.05 Å) and 4 La at 3.49 Å"}, "lowest_mixture_of_other_formulas": [{"formula": "La4PdIn12", "space_group": "Im-3m", "share_of_atoms": 0.47, "formation_energy_eV_per_atom": -0.637, "structure_is_from": "Alexandria"}, {"formula": "LaPdIn4", "space_group": "Cmcm", "share_of_atoms": 0.277, "formation_energy_eV_per_atom": -0.636, "structure_is_by_analogy": true}, {"formula": "La5Pd6In11", "space_group": "Cmmm", "share_of_atoms": 0.254, "formation_energy_eV_per_atom": -0.775, "structure_is_by_analogy": true}], "energy_above_that_mixture_meV_per_atom": 31}, "notes_on_the_results": {"notes": ["No lower state came from starting with parallel or opposed spins."]}, "run_times": {"relaxation_and_ground_state": ["The learned potential PET-MAD, first guess at the structure, which DFT may not use (14 atoms): 11 s on 4 vCPUs (Intel Xeon).", "r²SCAN single point, 2 runs (14 atoms): 20 s (96 k-points, light settings) and 28 s (45 k-points, spin-polarised) on 4 vCPUs.", "r²SCAN single point, 10 runs: from 7 s (14 atoms, 288 k-points) to 25 s (28 atoms, 48 k-points, spin-polarised, light settings) on 16 vCPUs, summing to 2.5 min.", "r²SCAN relaxation (14 atoms, 135 k-points, 6 steps): 18 s on 16 vCPUs (AMD EPYC).", "r²SCAN single point with band energies (14 atoms, 135 k-points, bands at 114 k-points): 18 s on 16 vCPUs (Intel Xeon).", "Together these used 54 vCPU-minutes."]}}